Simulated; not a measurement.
{"formula": "SrLa4Se5", "space_group": "C2/m", "property": "band gap", "method": {"name": "HSE06, without phonons or spin–orbit coupling", "program": "dft", "known_error": "In our tests HSE06 closed several narrow gaps, of up to 0.3 eV, and an optical one of 0.75 eV. A zero can also be false where the real crystal has a lower symmetry."}, "notes": ["The calculation keeps the crystal's symmetry, so it could miss a gap that needs orbitals or charges to order, or atoms to pair."], "caution": "The crystal's structure or ground state is in some doubt; see the notes after the results.", "values": {"band_gap_eV": 0.0}, "structure": {"cell": {"a": 14.327, "b": 4.311, "c": 10.581, "beta": 119.48}, "sites": [["Sr", "2a", 0, 0, 0], ["La", "4i", 0.1973, 0, 0.7923], ["La", "4i", 0.4013, 0, 0.5968], ["Se", "2c", 0, 0, 0.5], ["Se", "4i", 0.1979, 0, 0.3], ["Se", "4i", 0.3971, 0, 0.098]], "relaxed_in": "r²SCAN+rVV10", "starting_structure": "a guess, made by putting other elements into a known structure and scaling its cell"}, "ground_state": {"method": "r²SCAN+rVV10", "program": "dft", "energy_above_hull_meV_per_atom": 22, "band_gap_eV": 0.0, "magnetic_order": "none"}, "notes_on_the_results": {"notes": ["The remaining notes are on the crystal's structure and ground state.", "Another structure of this formula, one from Alexandria in space group I4/mmm, lies 7 meV per atom below the crystal."]}, "run_times": {"this_property": ["HSE06 single point with band energies (10 atoms, 81 k-points, bands at 13 k-points): 54 s on 16 vCPUs (Intel Xeon)."]}}